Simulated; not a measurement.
{"formula": "Sr5Si2N6", "space_group": "C2/c", "property": "refractive index and optical absorption", "method": {"name": "r²SCAN by independent particles, moved to HSE06's gap, without excitons, local fields, phonons or spin–orbit coupling", "program": "dft", "known_error": "In our tests on 54 crystals with direct gaps over 1.2 eV, it missed the refractive index measured below the gap by 3% on average, while Abbe numbers were about a quarter too high, and absorption near the edge was often only half the measured."}, "notes": ["The onsets share the error of HSE06's gap. In our tests on 150 semiconductors to which it gave 1 to 4 eV, HSE06 missed the measured gap by 0.3 eV on average, and was up to about 1 eV too narrow in ionic ones.", "The remaining notes are on the crystal's structure and ground state.", "The gap in r²SCAN is typically 20 to 30% too narrow, by our tests."], "caution": "The crystal's structure or ground state is in some doubt; see the notes after the results.", "structure": {"cell": {"a": 10.138, "b": 6.47, "c": 13.371, "beta": 100.31}, "sites": [["Sr", "4e", 0, 0.1136, 0.25], ["Sr", "8f", 0.0596, 0.2359, 0.9955], ["Sr", "8f", 0.155, 0.4233, 0.7145], ["Si", "8f", 0.2247, 0.3649, 0.4258], ["N", "8f", 0.0653, 0.4485, 0.3745], ["N", "8f", 0.1525, 0.055, 0.6437], ["N", "8f", 0.2226, 0.083, 0.4416]], "relaxed_in": "r²SCAN", "starting_structure": "a calculated one from the Materials Project"}, "values": {"refractive_index_at_long_wavelengths": 2.18, "electronic_permittivity": 4.73, "refractive_index_at_589_nm": 2.28, "refractive_index_at_589_nm_by_polarisation": {"perpendicular to the ab plane": 2.24, "along a": 2.29, "along b": 2.31}, "birefringence_at_long_wavelengths": 0.049, "birefringence_at_589_nm": 0.067, "abbe_number": null, "onset_of_direct_absorption_at_1_per_μm_eV": 3.3, "onset_above_band_gap_eV": 0.82, "onset_of_direct_absorption_at_10_per_μm_eV": 3.66, "direct_absorption_at_589_nm_per_μm": 0, "efficiency_of_an_ideal_solar_cell_0.5_μm_thick_by_direct_absorption_percent": 2.3}, "ground_state": {"method": "r²SCAN", "program": "dft", "energy_above_hull_meV_per_atom": 0, "magnetic_order": "none"}, "notes_on_the_results": {"notes": ["Every transition is moved up by 0.64 eV, which makes the least direct gap 2.64 eV, as in HSE06. The band gap in HSE06 is 2.48 eV, and without phonons nothing is absorbed between the two.", "The transition across r²SCAN's least direct gap, at Γ, is forbidden or nearly so: its Kane energy 2|p|²/m is under 0.01 eV. The first transition at that point whose mean Kane energy is 1 eV or more lies 0.93 eV higher.", "Direct absorption that is under 1 per μm, but can still matter in a thick piece, begins at the least direct gap of 2.64 eV.", "Some polarisation reaches 1 per μm at 3.10 eV, and at 3.36 eV all of them do, a spread of 0.27 eV. The first polarisation lies along b and the last at 27° from c, 90° apart.", "Up to 10 eV, the mean ε₂, smoothed, has peaks of 4.1 at 4.6 eV, 4.4 at 6.2 eV and 5.0 at 8.0 eV.", "The mean index rises by 0.0899 from 656 to 486 nm, for an Abbe number of 14.2, which doesn't count, since the crystal absorbs at or near those wavelengths.", "Sunlight (AM1.5G) offers 6.5 mA/cm² above the band gap of 2.48 eV, of which a film 500 nm thick on a mirror, with no reflection at its front, absorbs 1.2 by direct transitions. With only the radiative loss of a perfect absorber with that gap, a film's efficiency would be 2.3%.", "The remaining notes are on the crystal's structure and ground state.", "Learned potentials relaxed some other structures of this formula and put them higher, and DFT didn't calculate them, so one may still be lower."]}, "run_times": {"this_property": ["HSE06 single point with band energies (26 atoms, 30 k-points, bands at 4 k-points): 39 s on 16 vCPUs (AMD EPYC).", "r²SCAN single point with independent-particle optics, 2 runs (26 atoms, 42 k-points): 38 s (1 k-point for the optics, 89 empty bands) and 12 min (138 empty bands) on 4 vCPUs (AMD EPYC).", "Together these used 62 vCPU-minutes."]}}